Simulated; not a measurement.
{"formula": "Li2VWO6", "space_group": "P1", "property": "relaxed structure and formation energy", "method": {"name": "r²SCAN+U (U = 1 eV on V and 3 eV on W)", "program": "dft", "known_error": "On oxides and halides with a U in our tests, it missed measured formation enthalpies by 0.03 eV per atom and volumes by 1% on average. Its competing phases and elements may have used any of our builds. Put on one zero, their energies agreed within 0.13 meV per atom in nine of ten, but about one magnetic run in fifty ended in another state."}, "notes": ["A learned potential took the relaxation's first steps, and DFT finished it. No distortion of lower symmetry was looked for, except any that an order of spins or orbitals brings, so the crystal may be unstable against one.", "The values with spin–orbit coupling rest on a further run, with no atom moved and the spins started along c. All the others leave it out.", "The hull is built from a list of measured and predicted phases of these elements, in the same method. Most of those were relaxed by a learned potential and then loosely by DFT, which in a few left the potential's cell as it was.", "The energies of the metals with a U, and of O₂, F₂ and Cl₂, each have a shift that is fitted to measured formation enthalpies.", "A label such as Li1 counts that element's sites, in the structure's order.", "The formation energy is relative to bcc Li, V's fitted energy, W's fitted energy and O₂'s fitted energy.", "Our list of phases has no other structure of this formula, so none was compared.", "Its gap is called direct or indirect in the zone of the magnetic cell, which is twice as large as the crystal's primitive cell and folds its bands.", "The formation energy isn't corrected for spin–orbit coupling.", "In our tests on six oxides and oxyhalides of Ti or V with one d electron, the gap in r²SCAN with a U was 0.1 to 0.7 eV too narrow in three, but about 0.8 too wide in the three whose measured gaps are only 0.1 to 0.2 eV.", "r²SCAN+U can choose the wrong magnetic order, or give one to a crystal that really has none.", "A U can give moments to a compound with one d electron that really has none, as it does the metal SrVO₃, and VO₂, whose ions really pair."], "caution": "Some of these results are doubtful; see the notes after them.", "structure": {"cell": {"a": 4.976, "b": 5.06, "c": 5.365, "alpha": 61.03, "beta": 62.71, "gamma": 61.02}, "sites": [["Li", "1a", 0, 0, 0], ["Li", "1a", 0.4707, 0.5031, 0.5051], ["V", "1a", 0.7751, 0.8016, 0.6528], ["W", "1a", 0.2522, 0.3025, 0.1481], ["O", "1a", 0.0591, 0.4073, 0.8532], ["O", "1a", 0.1606, 0.9163, 0.3437], ["O", "1a", 0.423, 0.639, 0.8589], ["O", "1a", 0.5401, 0.1505, 0.3565], ["O", "1a", 0.6708, 0.0285, 0.8529], ["O", "1a", 0.9099, 0.5415, 0.3559]], "relaxed_in": "r²SCAN+U (U = 1 eV on V and 3 eV on W)", "before_relaxation": {"source": "a calculated one from the Alexandria database", "space_group": "P1", "cell": {"a": 5.109, "b": 5.114, "c": 5.401, "alpha": 61.92, "beta": 62.09, "gamma": 60.43}, "sites": [["Li", "1a", 0, 0, 0], ["Li", "1a", 0.4847, 0.5042, 0.4996], ["V", "1a", 0.7788, 0.7932, 0.6513], ["W", "1a", 0.2683, 0.2935, 0.1459], ["O", "1a", 0.0564, 0.4119, 0.8645], ["O", "1a", 0.1591, 0.9194, 0.3569], ["O", "1a", 0.4224, 0.6442, 0.8675], ["O", "1a", 0.5435, 0.1525, 0.3637], ["O", "1a", 0.6622, 0.0345, 0.8647], ["O", "1a", 0.9163, 0.5464, 0.3672]]}}, "values": {"formation_energy_eV_per_atom": -2.376, "energy_above_hull_meV_per_atom": 34, "band_gap_eV": 1.34, "gap_is_direct": false, "least_direct_gap_eV": 1.41, "density_g_per_cm3": 5.79, "volume_Å3_per_atom": 9.88, "magnetic_order": "antiferromagnetic", "kind_of_order_is_decided_in_this_method": true, "net_moment_μB_per_formula_unit": 0.0, "band_gap_with_spin_orbit_eV": 1.28, "dimensions_of_bonding": 3, "is_polar": true, "nearest_neighbours_Å": {"V–O": 1.69, "W–O": 1.78, "Li–O": 1.94}, "neighbours": {"Li1 and Li2": "6 O at 1.94 to 2.30 Å [LiO₆ octahedron, uneven bonds, angles 73 to 113°]", "V": "6 O (1 at 1.69 and 5 at 1.93 to 2.22 Å) [VO₆ octahedron, uneven bonds, angles 79 to 100°]", "W": "6 O (5 at 1.78 to 1.95 and 1 at 2.25 Å) [WO₆ octahedron, uneven bonds, angles 80 to 100°]", "O1, O2, O3 and O4": "1 V at 1.93 to 2.00 Å, 2 Li at 1.94 to 2.28 Å and 1 W at 1.86 to 1.95 Å", "O5": "1 V at 1.69 Å, 2 Li at 2.04 and 2.30 Å and 1 W at 2.25 Å", "O6": "1 W at 1.78 Å, 2 Li at 2.03 and 2.27 Å and 1 V at 2.22 Å"}, "shortest_distances_of_other_pairs_Å": {"Li–W": 2.89, "Li–V": 2.91, "Li–Li": 3.54, "V–W": 3.54}, "lowest_mixture_of_other_formulas": [{"formula": "LiVW2O8", "space_group": "C2/c", "share_of_atoms": 0.6, "formation_energy_eV_per_atom": -2.351, "structure_is_from": "the Materials Project"}, {"formula": "Li3VO4", "space_group": "Pmn2_1", "share_of_atoms": 0.4, "formation_energy_eV_per_atom": -2.5, "structure_is_from": "the Materials Project"}], "energy_above_that_mixture_meV_per_atom": 34}, "notes_on_the_results": {"notes": ["Through its 6 O, Li1 shares a face with 1 V, edges with 3 W, and corners with 6 Li (Li–O–Li 118 to 121°) and 3 V. Through its 6 O, Li2 shares a face with 1 W, edges with 3 V, and corners with 6 Li (Li–O–Li 118 to 121°) and 3 W. Through its 6 O, V shares a face with 1 Li, edges with 3 Li, and corners with 3 Li and 6 W. Through its 6 O, W shares a face with 1 Li, edges with 3 Li, and corners with 3 Li and 6 V.", "Occupations of the d shells' natural orbitals, out of 1 for each spin, with U = 1 eV on V and 3 eV on W: V, majority 0.97, 0.35, 0.27, 0.25, 0.24 and minority 0.30, 0.27, 0.20, 0.19, 0.11; W, 0.40, 0.39, 0.35 × 2, 0.33 in both spins.", "The electrons with a U may settle in several states, and this is the lowest that a search found in this cell."]}, "run_times": {"relaxation_and_ground_state": ["The learned potential PET-OMat, first guess at the structure, which DFT may not use (10 atoms): 8 s on 4 vCPUs (AMD EPYC).", "r²SCAN+U single point, 13 runs: from 7 s (10 atoms, 4×4×4 k-mesh, light settings) to 45 s (10 atoms, 108 k-points, spin-polarised) on 4 vCPUs (Intel Xeon), summing to 5.8 min.", "r²SCAN+U single point, 3 runs (spin-polarised): from 16 s (10 atoms, 384 k-points) to 70 s (20 atoms, 192 k-points) on 16 vCPUs, summing to 1.9 min.", "r²SCAN+U search for the lowest filling of the orbitals, 2 runs (spin-polarised, light settings): 19 s (20 atoms, 18 k-points) and 42 s (10 atoms, 3×3×3 k-mesh) on 4 vCPUs (Intel Xeon).", "r²SCAN+U relaxation (10 atoms, 6×6×6 k-mesh, spin-polarised, 11 steps): 58 s on 16 vCPUs (Intel Xeon).", "r²SCAN+U single point with band energies, 4 runs (20 atoms, spin-polarised): from 7 s (32 k-points, bands at 15 k-points) to 91 s (192 k-points, bands at 30 k-points) on 16 vCPUs (Intel Xeon), summing to 3.3 min.", "r²SCAN+U+SOC single point with band energies (20 atoms, 32 k-points, bands at 15 k-points): 25 s on 16 vCPUs (Intel Xeon).", "Together these used 2.2 vCPU-hours."]}}